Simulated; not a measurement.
{"formula": "BaV6O11", "space_group": "P6_3/mmc", "property": "relaxed structure and ground state", "method": {"name": "MS2", "program": "VASP 6.6.1", "in_general": "The crystal is relaxed with density functional theory in VASP, a plane-wave PAW code, using MS2, a meta-GGA functional, with spin. DFT starts from a learned potential's guess (PET-MAD or PET-OMat) where that lies near the starting structure, and from the starting structure too where the guess goes far. A few collinear magnetic orders are tried wherever a moment survives, and the relaxation keeps the starting symmetry unless such an order lowers it. All this is at 0 K, for perfectly ordered crystals, without zero-point energy, spin–orbit coupling, a Hubbard U or long-range dispersion forces. VASP gives the energies, forces and stresses, and our own optimiser moves the atoms and the cell, with the stress corrected for the finite cutoff. In our tests, runs on one structure settled in states up to 0.17 eV per atom apart, and volumes were up to 8% too small."}, "structure": {"cell": {"a": 5.815, "c": 13.279}, "sites": [["Ba", "2c", "1/3", "2/3", 0.25], ["V", "2d", "1/3", "2/3", 0.75], ["V", "4e", 0, 0, 0.1466], ["V", "6g", 0.5, 0, 0], ["O", "4f", "1/3", "2/3", 0.585], ["O", "6h", 0.8512, 0.7024, 0.25], ["O", "12k", 0.1726, 0.3452, 0.0785]], "relaxed_in": "MS2", "starting_structure": "a calculated one from the Materials Project", "before_relaxation": {"space_group": "P6_3/mmc", "cell": {"a": 5.818, "c": 13.258}, "sites": [["Ba", "2c", "1/3", "2/3", 0.25], ["V", "2d", "1/3", "2/3", 0.75], ["V", "4e", 0, 0, 0.1467], ["V", "6g", 0.5, 0, 0], ["O", "4f", "1/3", "2/3", 0.5859], ["O", "6h", 0.8505, 0.701, 0.25], ["O", "12k", 0.1703, 0.3406, 0.0788]]}}, "values": {"volume_Å3_per_atom": 10.8, "density_g_per_cm3": 5.29, "formation_energy_eV_per_atom": -2.674, "band_gap_eV": 0.14, "least_direct_gap_eV": 0.18, "magnetic_order": "ferromagnetic", "net_spin_moment_μB_per_formula_unit": 10.0, "largest_atomic_spin_moment_μB": 1.41}, "notes_on_the_results": {"notes": ["Relaxed BaV₆O₁₁: space group P6_3/mmc, 36 atoms in the primitive cell, 10.80 Å³ per atom, 5.29 g/cm³", "Neighbours: Ba has 12 O (6 at 2.79 and 6 at 2.91 Å) [BaO₁₂ anticuboctahedron]. V1 has 5 O (3 at 1.86 and 2 at 2.19 Å) [VO₅ trigonal bipyramid]. V2 and V3 have 6 O at 1.95 to 2.03 Å [VO₆ octahedron, angles 79 to 100°]. O1 has 4 V (3 at 2.02 and 1 at 2.19 Å). O2 has 3 V (1 at 1.86 and 2 at 2.03 Å) and 2 Ba at 2.91 Å. O3 has 3 V (2 at 1.95 and 1 at 1.96 Å) and 1 Ba at 2.79 Å. The shortest V–V distance is 2.75 Å and Ba–V 3.36 Å.", "Formation energy: −2.674 eV per atom, from bcc Ba (space group Im-3m), bcc V (space group Im-3m) and O₂ molecules.", "Magnetism: ferromagnetic, with a net moment of 10.00 μB per formula unit (μ₀M = 0.599 T). The moments within atomic spheres, whose radii are about 0.4 of each atom's shortest bond and so grow with it, are V1 1.41; V2 1.37; V3 1.32 and 1.09 μB.", "This is the lowest state found from ten collinear starts. On the structure to which parallel spins first relaxed, rougher runs with fewer k-points give the states these energies in meV per V, by the share of pairs that are opposed: parallel, 0; none of V2–V2 at 2.79 Å, 2/3 of V3–V3 at 2.91 Å, 1/3 of V2–V3 at 3.49 Å, none of V1–V2 at 3.63 Å and none of V1–V1 at 7.45 Å, +7.0; all of V2–V2 at 2.79 Å, none of V3–V3 at 2.91 Å, none of V2–V3 at 3.49 Å, half of V1–V2 at 3.63 Å and none of V1–V1 at 7.45 Å, +17.7. With each relaxed and with the full k-points, the best other state lies 8.3 meV per V higher. The list leaves out further states, from +20 up.", "Parallel spins gain 16.1 meV per V by a distortion that changes the crystal's symmetry, to which an opposed order led, and the comparison allows for that.", "That distortion shifts atoms by up to 0.04 Å, which is averaged out in the structure above. Before that averaging, 1/3 of V3 has 6 O (2 at 1.95, 2 at 1.99 and 2 at 2.05 Å) and 2/3 has 6 O (4 at 1.94 and 2 at 2.01 Å); V2 has 6 O at 1.94 to 2.04 Å.", "Band gap (MS2): 0.14 eV, indirect, from L to Γ. Both edges belong to the majority spin. The least direct gap within one spin is 0.18 eV, at Γ."]}, "run_times": {"this_calculation": ["The learned potential PET-OMat, first guess at the structure, which DFT may not use (36 atoms): 14 s on 4 vCPUs (Intel Xeon).", "VASP, MS2 single point, 2 runs (36 atoms, light settings): 50 min (18 k-points, spin-polarised) and 57 min (50 k-points) on 4 vCPUs.", "VASP, MS2 single point, 15 runs (spin-polarised): from 14 min (36 atoms, 50 k-points, light settings) to 3.5 h (72 atoms, 36 k-points, light settings) on 16 vCPUs, summing to 15 h.", "VASP, MS2 single point, 2 runs (36 atoms, 120 k-points, spin-polarised): 82 min to 3.0 h each on 32 vCPUs (AMD EPYC).", "The learned potential PET-OMat, finite-difference Hessian to precondition DFT's relaxation, 9 runs: from 8 s (36 atoms) to 26 s (72 atoms) on 4 vCPUs, summing to 2.2 min.", "VASP, MS2 relaxation, 7 runs (36 atoms, spin-polarised): from 43 min (147 k-points, 3 steps) to 10 h (120 k-points, 8 steps) on 32 vCPUs, summing to 31 h.", "VASP, MS2 relaxation, unfinished, 2 runs (spin-polarised): 5.0 h (36 atoms, 50 k-points) and 10 h (72 atoms, 45 k-points) on 32 vCPUs (AMD EPYC).", "VASP, MS2 single point, unfinished (72 atoms, 60 k-points, spin-polarised): 10 h on 32 vCPUs (AMD EPYC).", "VASP, MS2 single point with band energies (36 atoms, 50 k-points, bands at 148 k-points, spin-polarised): 2.1 h on 32 vCPUs (AMD EPYC).", "Together these used 2257 vCPU-hours."]}}